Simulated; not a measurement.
{"material": "amorphous SiO₂/largely crystalline HfO₂ with an oxide layer of 50% Gd and 50% Sm, at 3.6×10¹⁴ cations/cm²", "family": "thinner and thicker dipole layers between amorphous silica and largely crystalline hafnia", "design": {"dopant": "Sm", "codopant": "Gd", "share": 50, "cations": 4}, "added_cations_1e14_per_cm2": {"Gd": 1.81, "Sm": 1.81}, "method": "Learned potentials made this structure. NEP89 quenched the two films, and PET-MAD relaxed them, and then, with every mass set to 25 u, melted the middle of the stack at 5000 K, held it at 3200 K for 4.5 ps, cooled it to 1400 K in 9 ps and then to 100 K, and relaxed it. r²SCAN in VASP at 420 eV (PAW, Γ point, dipole correction) then relaxed it for up to 12 steps, towards 0.12 eV/Å. Atoms tagged 0 stayed where the potentials put them, and those tagged 2 moved as one body. A threshold shift is the vacuum step of a blank, which is the same stack with a layer of HfO₂, less this stack's. The learned potential is poor for open 4f shells, so it melted Y in place of Gd, and only the DFT relaxation tells the two apart. There Gd is trivalent, with its 4f electrons held in the core, so their levels are left out of the gap. The learned potential is poor for open 4f shells, so it melted Y in place of Sm, and only the DFT relaxation tells the two apart. There Sm is trivalent, with its 4f electrons held in the core, so their levels are left out of the gap. Our DFT code has no PAW file of Eu, Gd or Yb with 4f in the core, so VASP calculated these cells. The undoped ones are our DFT code's. The blank's layer has as many cations as this one. What HSE06 adds to the blank is taken from a blank with eight. No cell was tested for whether bonds still join the silica to the hafnia.", "check_against_measurements": "At this dose the method failed its check. With La, Al and Y, mean shifts from the blank were 0.165 V off, where predicting no shift gives 0.166, though the three came out in the measured order. From the stack with no layer, which wasn't the check's zero, they were 0.05 V off. The measured values were interpolated or scaled from other doses, and the other elements and quantities are unchecked at this one. Measured with Gd alone, in other stacks: about −0.35 V from a cap of unknown dose, though +0.11 V without the gate's silicon overlayer (Caraveo-Frescas et al., Applied Physics Letters, 2012). No measured shift was compared for Sm.", "limits": "There is no silicon channel, gate metal or fixed charge, and the layer was put at the interface by hand. The potentials have no explicit long-range electrostatics. PET-MAD's energies favour large dipoles more than r²SCAN's do, so it probably exaggerates differences between layers. The slab's free faces can set its gap. The melt's height is fixed by an assumed volume for each oxide, which the added thickness mostly repeats.", "note": "This is one small glass. Its step scatters from glass to glass by 0.6 to 1.2 V, depending on the layer, so only the mean of many is a prediction. A state's shares are of its weight inside VASP's PAW spheres, and another division would give other shares.", "caution": "Some of these results are doubtful; see the notes after them.", "zero_of_the_shifts": "The blank only adds HfO₂ to HfO₂, which should shift nothing, yet its vacuum step lies 0.21 ± 0.05 V from that of the stack with no layer, for an unknown cause. So the zero of these shifts is unsure by about that much, and those from the blank were mostly more negative than the measured ones.", "threshold_shift_of_all_cells_V": {"mean": -0.301, "standard_error": 0.076, "cells": 128, "mean_from_the_stack_with_no_layer": -0.088}, "r2SCAN": {"vacuum_step_hafnia_less_silica_eV": -1.229, "slab_gap_eV": 3.891, "highest_filled_state_shares": {"O": 0.93, "Si": 0.0, "Hf": 0.01, "Gd": 0.06, "Sm": 0.0}, "lowest_empty_state_shares": {"O": 0.2, "Si": 0.01, "Hf": 0.58, "Gd": 0.02, "Sm": 0.19}, "threshold_shift_V": -0.614, "largest_force_left_eV_per_angstrom": 0.101, "dopants": {"Gd": {"effective_coordination_number": 5.69, "oxygen_bond_angstrom": 2.305, "share_of_its_oxygens_on_Si": 0.38, "share_of_its_oxygens_on_Hf": 0.62}, "Sm": {"effective_coordination_number": 4.67, "oxygen_bond_angstrom": 2.285, "share_of_its_oxygens_on_Si": 0.5, "share_of_its_oxygens_on_Hf": 0.7}}, "Si_O_Si_bridges": 44, "oxygens_on_one_Si": 8, "O_O_bonds": 0}, "structure_from_the_learned_potentials": {"cell_angstrom": [10.5, 10.5, 28.0], "elements": "O Si O Si O O O Si Si Si Si O O O O O O O Si O O O O O O O O Si Si O O O Si Si Si Si O O O O O Si O Si Si O O Si O O O Si Si Si O O Si O O O O O O O O O O Si Si O O Si O O O Hf Hf O O O O Hf Hf O O Hf O O O Hf Hf O Hf O O O O O O Hf Hf Hf O Hf Hf O O O O O O O O O Hf Hf Hf O O O O Hf Hf O O O Hf O O Hf O Hf Hf O Hf O O O O Hf O O O O O O O O Gd O Sm Gd Sm O", "tags": "0001110010001000011100110010001011000011000011100001111111001111101111101221112211222212211111211122221112111111111222212222221111212121221222221111111111", "positions_angstrom": [[5.39, 8.342, 5.864], [2.246, 3.444, 5.947], [2.34, 6.485, 7.932], [2.104, 8.711, 11.718], [9.101, 5.214, 10.723], [6.148, 9.178, 13.068], [1.194, 2.421, 5.23], [0.856, 8.887, 6.446], [7.836, 4.401, 10.126], [4.861, 2.137, 6.562], [2.404, 6.354, 6.302], [0.125, 1.775, 7.555], [9.832, 10.105, 10.319], [1.341, 10.381, 6.008], [5.27, 7.155, 8.179], [6.27, 3.005, 6.574], [5.158, 4.375, 8.422], [3.146, 3.481, 10.0], [0.496, 0.676, 10.8], [5.549, 6.774, 12.733], [3.773, 2.955, 5.655], [7.704, 4.504, 8.458], [8.886, 8.997, 13.849], [3.949, 5.176, 11.693], [3.962, 6.274, 5.934], [1.108, 8.76, 8.043], [2.315, 7.977, 10.284], [6.443, 4.4, 7.427], [5.823, 9.786, 6.477], [7.312, 9.922, 5.888], [7.299, 0.36, 10.332], [1.628, 7.661, 5.708], [5.48, 5.2, 12.201], [6.881, 1.792, 10.974], [0.986, 2.712, 8.535], [5.941, 8.342, 9.035], [6.418, 5.698, 6.435], [5.719, 9.681, 8.106], [0.848, 8.26, 12.632], [8.758, 7.573, 18.851], [4.353, 1.982, 8.113], [0.433, 1.247, 6.051], [5.031, 0.62, 6.004], [8.786, 10.09, 6.441], [0.089, 8.796, 14.065], [5.285, 8.338, 10.525], [1.843, 10.31, 11.416], [1.553, 7.498, 8.945], [9.752, 8.802, 6.178], [9.444, 0.815, 5.589], [1.853, 4.984, 5.612], [2.748, 4.086, 11.479], [0.137, 5.157, 10.204], [5.153, 8.259, 12.128], [3.589, 8.636, 12.439], [2.801, 3.055, 12.695], [7.343, 9.144, 14.284], [5.492, 2.405, 10.353], [0.121, 3.906, 9.182], [8.699, 10.322, 8.056], [7.57, 8.453, 9.415], [6.552, 4.969, 11.013], [5.618, 4.401, 13.637], [0.323, 6.596, 9.485], [1.26, 1.58, 9.681], [2.088, 3.343, 7.546], [1.323, 4.878, 11.289], [8.371, 9.912, 9.567], [4.529, 3.097, 9.256], [8.024, 2.842, 10.49], [6.669, 1.718, 12.552], [5.295, 6.881, 6.577], [5.831, 9.393, 17.168], [7.755, 0.59, 22.766], [7.427, 9.34, 20.953], [4.59, 5.861, 18.568], [7.355, 0.592, 17.363], [0.802, 9.549, 17.232], [10.196, 0.595, 22.715], [4.899, 9.346, 20.756], [3.527, 7.574, 18.482], [2.066, 4.049, 17.488], [1.065, 4.09, 21.241], [2.504, 4.088, 22.768], [4.946, 7.594, 22.715], [8.901, 5.84, 22.342], [8.452, 2.374, 17.068], [7.755, 4.09, 22.77], [2.178, 2.34, 20.954], [9.899, 2.34, 18.648], [7.351, 7.577, 17.401], [0.769, 2.365, 17.126], [7.41, 4.091, 17.533], [6.08, 0.71, 18.989], [2.505, 0.589, 22.768], [8.799, 4.089, 18.949], [8.412, 9.328, 17.093], [8.79, 0.591, 18.822], [7.427, 2.341, 20.954], [3.65, 5.839, 22.343], [3.651, 9.338, 22.341], [6.315, 4.091, 21.243], [0.821, 5.629, 17.121], [9.996, 5.882, 18.622], [9.923, 9.294, 18.634], [2.177, 9.34, 20.953], [3.529, 4.12, 18.911], [6.042, 7.561, 19.037], [6.734, 7.906, 15.227], [0.819, 4.054, 19.131], [3.256, 2.339, 17.056], [6.059, 4.05, 19.034], [5.969, 2.41, 16.819], [4.024, 0.658, 14.408], [4.675, 2.342, 18.556], [1.064, 0.59, 21.242], [8.901, 2.34, 22.343], [10.196, 4.095, 22.712], [10.15, 2.347, 20.758], [0.771, 10.218, 14.4], [7.756, 7.59, 22.767], [1.065, 7.59, 21.24], [8.9, 9.34, 22.342], [2.505, 7.588, 22.766], [10.149, 9.349, 20.756], [10.149, 5.849, 20.756], [4.515, 9.319, 18.688], [0.789, 0.688, 19.164], [8.463, 5.807, 17.099], [4.691, 9.544, 15.395], [2.177, 5.838, 20.953], [1.988, 0.688, 17.54], [6.315, 7.59, 21.242], [3.497, 0.614, 18.963], [6.314, 0.589, 21.241], [0.738, 7.572, 19.056], [7.428, 5.839, 20.955], [10.196, 7.595, 22.712], [3.775, 7.832, 15.128], [3.65, 2.339, 22.343], [4.9, 2.346, 20.759], [4.945, 4.094, 22.714], [4.946, 0.591, 22.714], [4.899, 5.848, 20.758], [3.351, 9.755, 16.855], [0.146, 1.549, 12.074], [3.444, 5.457, 16.677], [5.999, 5.81, 17.028], [1.887, 7.598, 16.682], [6.822, 0.05, 15.078], [5.643, 2.086, 14.293], [1.856, 1.19, 13.331], [4.998, 6.113, 15.104], [0.383, 7.678, 15.156]]}, "structure_after_r2SCAN": {"cell_angstrom": [10.5, 10.5, 28.0], "elements": "O Si O Si O O O Si Si Si Si O O O O O O O Si O O O O O O O O Si Si O O O Si Si Si Si O O O O O Si O Si Si O O Si O O O Si Si Si O O Si O O O O O O O O O O Si Si O O Si O O O Hf Hf O O O O Hf Hf O O Hf O O O Hf Hf O Hf O O O O O O Hf Hf Hf O Hf Hf O O O O O O O O O Hf Hf Hf O O O O Hf Hf O O O Hf O O Hf O Hf Hf O Hf O O O O Hf O O O O O O O O Gd O Sm Gd Sm O", "tags": "0001110010001000011100110010001011000011000011100001111111001111101111101221112211222212211111211122221112111111111222212222221111212121221222221111111111", "positions_angstrom": [[5.39, 8.342, 5.864], [2.246, 3.444, 5.947], [2.34, 6.485, 7.932], [2.056, 8.764, 11.69], [9.116, 5.224, 10.73], [6.059, 9.323, 12.983], [1.194, 2.421, 5.23], [0.856, 8.887, 6.446], [7.858, 4.427, 10.1], [4.861, 2.137, 6.562], [2.404, 6.354, 6.302], [0.125, 1.775, 7.555], [9.805, 10.135, 10.332], [1.341, 10.381, 6.008], [5.27, 7.155, 8.179], [6.27, 3.005, 6.574], [5.158, 4.375, 8.422], [3.146, 3.476, 10.007], [0.465, 0.723, 10.773], [5.574, 6.9, 12.577], [3.773, 2.955, 5.655], [7.704, 4.504, 8.458], [8.826, 9.121, 13.651], [3.948, 5.317, 11.55], [3.962, 6.274, 5.934], [1.108, 8.76, 8.043], [2.294, 8.014, 10.273], [6.443, 4.4, 7.427], [5.823, 9.786, 6.477], [7.312, 9.922, 5.888], [7.273, 0.388, 10.29], [1.628, 7.661, 5.708], [5.486, 5.34, 12.035], [6.892, 1.817, 10.959], [0.986, 2.712, 8.535], [5.941, 8.342, 9.035], [6.418, 5.698, 6.435], [5.719, 9.681, 8.106], [0.792, 8.266, 12.563], [8.779, 7.738, 18.619], [4.353, 1.982, 8.113], [0.433, 1.247, 6.051], [5.031, 0.62, 6.004], [8.786, 10.09, 6.441], [-0.006, 8.856, 13.949], [5.211, 8.462, 10.465], [1.78, 10.36, 11.421], [1.553, 7.498, 8.945], [9.752, 8.802, 6.178], [9.444, 0.815, 5.589], [1.853, 4.984, 5.612], [2.784, 4.17, 11.452], [0.142, 5.164, 10.197], [5.094, 8.379, 12.054], [3.539, 8.705, 12.399], [2.907, 3.214, 12.734], [7.308, 9.301, 14.142], [5.491, 2.434, 10.366], [0.121, 3.906, 9.182], [8.699, 10.322, 8.056], [7.564, 8.453, 9.435], [6.556, 5.071, 10.874], [5.643, 4.518, 13.435], [0.318, 6.594, 9.466], [1.283, 1.569, 9.651], [2.088, 3.343, 7.546], [1.332, 4.904, 11.281], [8.355, 9.924, 9.566], [4.528, 3.098, 9.254], [8.025, 2.872, 10.474], [6.736, 1.743, 12.534], [5.295, 6.881, 6.577], [5.837, 9.534, 16.981], [7.762, 0.764, 22.519], [7.434, 9.514, 20.706], [4.591, 6.016, 18.387], [7.364, 0.756, 17.151], [0.812, 9.747, 17.03], [10.203, 0.769, 22.468], [4.905, 9.52, 20.51], [3.554, 7.733, 18.306], [2.077, 4.2, 17.29], [1.071, 4.264, 20.994], [2.511, 4.262, 22.521], [4.952, 7.768, 22.468], [8.908, 6.014, 22.094], [8.462, 2.537, 16.863], [7.762, 4.264, 22.523], [2.184, 2.514, 20.707], [9.915, 2.501, 18.405], [7.355, 7.742, 17.213], [0.794, 2.516, 16.881], [7.43, 4.255, 17.333], [6.091, 0.875, 18.767], [2.512, 0.763, 22.521], [8.823, 4.255, 18.72], [8.411, 9.492, 16.888], [8.81, 0.759, 18.584], [7.434, 2.515, 20.707], [3.656, 6.013, 22.096], [3.657, 9.512, 22.094], [6.321, 4.265, 20.996], [0.823, 5.752, 16.912], [9.994, 6.043, 18.382], [9.921, 9.467, 18.398], [2.184, 9.514, 20.706], [3.537, 4.264, 18.711], [6.058, 7.739, 18.836], [6.719, 8.051, 15.075], [0.829, 4.197, 18.902], [3.287, 2.506, 16.826], [6.074, 4.205, 18.822], [5.982, 2.578, 16.638], [3.927, 0.713, 14.252], [4.687, 2.51, 18.349], [1.071, 0.764, 20.995], [8.908, 2.514, 22.096], [10.203, 4.269, 22.465], [10.157, 2.521, 20.51], [0.701, 10.27, 14.259], [7.762, 7.764, 22.52], [1.072, 7.764, 20.993], [8.907, 9.514, 22.095], [2.512, 7.762, 22.519], [10.156, 9.523, 20.509], [10.155, 6.023, 20.509], [4.519, 9.485, 18.477], [0.802, 0.882, 18.933], [8.465, 5.969, 16.884], [4.684, 9.658, 15.224], [2.184, 6.012, 20.706], [2.018, 0.853, 17.344], [6.321, 7.764, 20.995], [3.511, 0.797, 18.752], [6.321, 0.763, 20.994], [0.746, 7.733, 18.803], [7.434, 6.013, 20.708], [10.203, 7.769, 22.465], [3.745, 7.974, 14.984], [3.657, 2.513, 22.096], [4.906, 2.52, 20.512], [4.952, 4.268, 22.467], [4.953, 0.765, 22.467], [4.905, 6.022, 20.511], [3.362, 9.909, 16.685], [0.118, 1.683, 11.987], [3.441, 5.612, 16.54], [6.019, 5.977, 16.892], [1.868, 7.762, 16.51], [6.803, 0.189, 14.945], [5.51, 2.281, 14.178], [1.784, 1.342, 13.328], [4.984, 6.204, 14.942], [0.213, 7.76, 15.072]]}, "notes_on_the_results": {"known_limit": "Where our DFT code holds a lanthanide's 4f shell in the core, it uses pslibrary's PAW files with an added f projector. That projector was set by agreement with VASP, so a repeat in VASP isn't wholly independent. "}, "run_times": ["melt and quench of 2 cells with the learned potential PET-MAD, 64 runs (154 atoms): 2,703 to 4,880 s each on 4 vCPUs (AMD EPYC).", "r²SCAN relaxation in VASP, 128 runs (154 atoms): 825 to 3,685 s each on 16 vCPUs (AMD EPYC, Intel Xeon).", "HSE06 single point in VASP, 4 runs (154 atoms): 1,452 to 1,565 s each on 16 vCPUs (AMD EPYC)."]}